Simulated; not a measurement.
{"formula": "K2Pd2NpSe4", "space_group": "C2/m", "property": "plasma frequency and Fermi velocity", "method": {"name": "r²SCAN+rVV10", "program": "The DFT code and BoltzTraP2 26.3.1", "known_error": "In our tests on 28 metals, its plasma frequencies missed the measured ones by 13% in the median and were mostly too high, most of all in the magnets Fe and FeSn, at 1.7 and 2.6 times the measured."}, "notes": ["BoltzTraP2 interpolated the bands from 1322 irreducible k-points. The sums over the Fermi surface are at 300 K, without spin–orbit coupling. The plasma frequency is Drude's, unscreened. All electrons are taken to have one mean free path λ, which isn't calculated. Correlations that make electrons heavier are left out.", "In reality an actinide's 5f bands are much changed by spin–orbit coupling and by correlation, which are left out, so these figures are only a rough guide wherever those bands reach the Fermi level.", "These are the figures of the magnetic order that is given, and can change much with that order.", "The remaining notes are on the crystal's structure and ground state.", "A partly filled 5f shell has several states in r²SCAN, and a calculation can end in one that is up to 0.1 eV per atom above the lowest, with another gap and another ranking of the magnetic orders. In our tests, r²SCAN's volumes for metals with moments on uranium, plutonium or americium ran from 6% too small to 15% too large.", "The ground state's moments on neptunium are the spins alone, without the orbital moments that spin–orbit coupling brings. The real moments on neptunium, and their order, may be quite different, and in many such metals they vanish.", "DFT can miss strong correlation in the 5f bands of neptunium, so the real states at the Fermi level may be quite different.", "r²SCAN+rVV10 can give a metal moments that are too large, or that the real one lacks, and can choose the wrong order."], "structure": {"cell": {"a": 15.046, "b": 4.114, "c": 7.806, "beta": 109.96}, "sites": [["K", "4i", 0.1311, 0, 0.5711], ["Pd", "4i", 0.3106, 0, -0.0069], ["Np", "2a", 0, 0, 0], ["Se", "4i", 0.198, 0, 0.1906], ["Se", "4i", 0.4857, 0, 0.2416]], "relaxed_in": "r²SCAN+rVV10", "starting_structure": "a calculated one from the Alexandria database"}, "values": {"plasma_frequency_eV": 1.68, "rms_fermi_velocity_1e5_m_per_s": 2.21, "resistivity_times_mean_free_path_1e-16_ohm_m2": 40.9, "lowest_plasma_frequency_eV": 0.51, "highest_plasma_frequency_eV": 2.68, "resistivity_times_mean_free_path_along_best_axis_1e-16_ohm_m2": 16.5, "resistivity_times_mean_free_path_along_worst_axis_1e-16_ohm_m2": 364, "spin_polarisation_of_current_percent": -2}, "ground_state": {"method": "r²SCAN+rVV10", "program": "dft", "energy_above_hull_meV_per_atom": 66, "magnetic_order": "ferromagnetic", "kind_of_order_is_decided_in_this_method": false}, "notes_on_the_results": {"notes": ["The plasma frequency is 2.68 eV along b, 0.99 along a and 0.51 normal to the ab plane, with a root mean square of 1.68.", "The resistivity times λ is 16.5 × 10⁻¹⁶ Ω m² along b, 99.6 along a and 364 normal to the ab plane, with a harmonic mean of 40.9.", "The mean plasma frequency is 1.17 eV for the majority spin and 1.20 eV for the minority spin, which add in squares. In these sums the two spins have 0.27 and 0.28 states per eV and atom, with root-mean-square velocities of 2.20 and 2.22 × 10⁵ m/s. With one relaxation time, the current's spin polarisation is 2%, in favour of the minority spin."]}, "run_times": {"this_property": ["r²SCAN+rVV10 single point with band energies, with its SCF unconverged, 6 runs (9 atoms, 420 k-points, spin-polarised): from 4.4 min (bands at 505 k-points) to 11 min (bands at 166 k-points) on 16 vCPUs, summing to 45 min.", "r²SCAN+rVV10 single point with band energies, 6 runs (9 atoms, 420 k-points, spin-polarised): from 5.2 min (bands at 166 k-points) to 7.8 min (bands at 505 k-points) on 32 vCPUs (Intel Xeon), summing to 37 min.", "BoltzTraP2, band interpolation and Boltzmann transport, 3 runs (9 atoms, 9 bands): from 4 s (166 irreducible k-points) to 12 s (1,322 irreducible k-points) on 4 vCPUs (AMD EPYC), summing to 21 s.", "Together these used 31 vCPU-hours."]}}